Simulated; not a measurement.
{"film": "amorphous In–Zn oxide (In:Zn = 1:2)", "defect": "one H in an oxygen vacancy", "method": "Plane-wave PAW DFT in VASP 6.6.1, with the potentials In_d, Ga_d_GW, Zn, O and H, at 450 eV, in a periodic amorphous cell of about 72 metal atoms, made self-consistent at the one k-point (¼, ¼, ¼). Each run begins with a rough one in PBEsol, which in a charged cell gives a BRMIX warning, as it starts from neutral atoms. Every run is a single point at a structure that r²SCAN relaxed in our DFT code, in a cell that a learned potential had quenched. A defect's structure is a minimum from a search about one site. It needn't be the lowest there, nor its charge the stable one. The cell has one defect for about 100 O, and a uniform background cancels any charge. Its O are matched to the perfect film's by the least movement, which also names any vacant site, and a distance from the defect is from the nearest of that site and its H. r²SCAN and LAK are meta-GGAs, and HSE06 is a screened hybrid. A shift is a core electron's binding energy, as XPS sees it, less its element's mean in the perfect cell. An initial-state shift has no hole, and is that of the depth of r²SCAN's 1s level, for the metals too. A shift with the hole comes from the cost in total energy of taking an electron from one atom's O 1s, In 3d, Ga 2p or Zn 2p shell and out of the cell, while the valence electrons relax, without spin, and the atoms and the other core electrons are held. That cost less the 1s level's depth is set against its mean over eight O, or two atoms of that metal, drawn at random from the perfect cell, and the difference is added to the initial-state shift. A defect's cell is aligned with the perfect one on the levels of the half of the atoms that lie furthest from the defect. The atoms described are any hydroxyl's O, the nearest metal to any H on metal and, where electrons are trapped, the nearby metal or pair of metals whose spheres gain most s electrons in r²SCAN. Beside an H, those must also match the metals that hold the electrons in our DFT code. If that leaves no O or no metal, the most changed one is added, which is that within 4 Å whose 1s level the defect moves most, up or down. In, Ga and Zn count as bonded to O within 2.65, 2.35 and 2.5 Å, and to H within 2.45, 2.2 and 2.25, and H to O within 1.3.", "film's_making": "The film is modelled by 7 cubic, periodic and stoichiometric cells of 156 atoms, with no surface and no hydrogen of their own. A learned potential cooled each from a melt, at 10 K/ps from 1,900 to 700 K, at no pressure. 1 more of this film's cells was dropped for beginning to crystallise. r²SCAN relaxed the cells to zero pressure, though a cube keeps a shear stress of about 1 GPa, and aged them: it put a vacancy (neutral, and +2) or a proton at each O, or a hydride beside each metal atom, relaxed, undid that and relaxed again, and kept any form that was over 0.04 eV lower with no O–O or metal–metal bond. A wider search can still find lower ones. A sputtered or ALD film isn't made so, and its structure may differ.", "known_errors": "An initial-state shift can have the wrong sign beside a defect: in our first 450 or so defects, r²SCAN's hole added 0.4 to 1.0 eV at a hydroxyl, and took 0.3 to 1.0 eV from a metal with trapped electrons, 0.2 ± 0.1 from a hydride's metal and 0.1 ± 0.2 from an O beside a vacancy. Beside a charged defect that was alone, with no free carriers, the shifts would be roughly 0.2 eV higher for each positive charge and lower for each negative one, which can be 100% of them, and that isn't added. The few drawn atoms leave the zero of the shifts with a hole unsure by about 0.04 eV, or 8% of a shift of 0.5 eV. In five defects' cells, a cutoff of 600 eV or four k-points moved r²SCAN's shifts by at most 0.01 eV, or 2% of their mean size. Between gases, such shifts were within about 5% of those of PySCF with all electrons, though each metal had only two or three gases. No larger cell was tried, and no second code has repeated a film.", "lab_check": "Against hydroxyls' measured O 1s shifts in eight crystalline hydroxides and oxyhydroxides, r²SCAN's were 14% (0.16 eV) off on average, mostly too small, which passes our bar of 25%. LAK's and HSE06's were 12% off. In amorphous InGaZnO₄, ZnGa₂O₄ and ZnAl₂O₄, seven separations of O 1s from a metal's line, less the same in that metal's own oxide, were 92% (0.23 eV) off in r²SCAN, which misses that bar, though the sources themselves scatter by 0.1 to 0.3 eV. The shifts of metal–metal bonds in GaSe and InSe had the right sign and were 33% too small, but are too few for a test. No shift at a vacancy or a hydride was checked.", "series": "XPS shifts: single H atoms in oxygen vacancies in amorphous In–Zn oxide (In:Zn = 1:2)", "cell": {"name": "cell 6, site 146", "atoms_with_no_defect": "In24 Zn48 O84", "side_Å": 12.61, "film's_density_g/cm³": 6.17}, "charge": "−1", "hydrogen_is": "H on metal", "metals_about_the_vacant_site_in_the_perfect_film": "In2Zn2", "atoms_within_4_Å_of_the_defect_or_described_below,_by_their_numbers_in_this_cell,_xyz_in_Å": "the vacant site: 2.05 1.70 -3.25; H 155: 0.00 0.00 0.00; In 19: 2.00 2.17 -1.72; Zn 31: 0.74 -1.55 0.59; O 86: 0.96 0.50 -2.30; In 4: -1.63 0.18 0.96; Zn 67: 2.51 3.47 -3.96; Zn 60: -0.93 0.78 -2.17; Zn 24: 3.64 -0.21 -3.57; O 92: -1.24 -1.88 1.28; O 128: -2.20 1.35 -0.81; O 136: 2.08 -0.57 1.68; O 111: -0.56 1.17 2.53; O 140: 1.70 3.05 -5.77; O 103: 0.56 -2.66 -1.01; Zn 71: 0.67 -1.45 -2.53; O 75: 3.68 1.07 -0.74; In 2: -0.06 2.02 -5.48; In 14: 1.61 1.36 2.30; O 123: 3.76 0.30 -5.47; O 143: 1.80 2.60 0.41; O 101: 5.30 2.23 -2.91; O 115: -1.30 -1.13 -2.86; O 138: 2.61 -1.71 -3.04; O 81: -1.31 1.32 -4.03; Zn 56: -1.12 -3.41 0.08; O 141: 0.35 -0.10 -5.87; O 150: 1.45 5.23 -3.87; Zn 55: 3.61 -0.42 0.42; O 139: 4.07 4.57 -4.41; O 93: -0.09 4.01 -1.08; Zn 32: 2.12 -0.29 6.01; O 148: 1.04 -3.19 2.07; Zn 46: 5.46 0.93 -1.41; In 18: -0.48 4.74 -2.98; O 74: 5.45 -0.37 -2.90", "about_this_form": ["A wider search in r²SCAN has since found a lower form at this site and charge.", "In r²SCAN this form's highest filled level lies over the conduction edge or within 0.3 eV of it, so in a larger cell the band may take its electrons.", "Its H is bonded as at charge +1, and metals nearby trap the two further electrons. Except in Ga-rich films with no In, such forms nearly always lie over their site's form at +1 in HSE06, even with the Fermi level at the conduction edge."], "atoms": [{"line": "O 1s of atom 86", "is": "the most changed O within 4 Å", "neighbours_(and_how_many_O_each_metal_has)": "Zn at 1.91 Å (4 O), Zn at 1.98 Å (5 O), In at 2.06 Å (3 O)", "from_the_defect_Å": 1.89, "in_the_perfect_film": "Zn at 1.95 Å (4 O), Zn at 2.03 Å (4 O), In at 2.12 Å (5 O), In at 2.51 Å (5 O)", "moved_from_there_Å": 1.76, "initial-state_shift_in_r²SCAN_eV": -0.87, "of_which_the_change_from_the_perfect_film_eV": -0.71, "shift_with_the_hole_eV": {"r²SCAN": -1.01, "LAK": -1.03, "HSE06": -1.08}}, {"line": "Zn 2p of atom 31", "is": "the nearest metal to an H on metal", "neighbours": "O at 1.96, 1.98, 2.12 and 2.23 Å; H at 1.81 Å; nearest metal Zn at 2.68 Å", "from_the_defect_Å": 1.81, "in_the_perfect_film": "O at 1.96, 1.98, 2.03 and 2.08 Å; nearest metal Zn at 2.77 Å", "moved_from_there_Å": 0.4, "initial-state_shift_in_r²SCAN_eV": 0.12, "of_which_the_change_from_the_perfect_film_eV": 0.35, "shift_with_the_hole_eV": {"r²SCAN": -0.06, "LAK": -0.09, "HSE06": -0.11}}, {"line": "In 3d of atom 19", "is": "a metal with a share of the trapped electrons", "neighbours": "O at 2.06, 2.18 and 2.23 Å; nearest metal Zn at 2.64 Å", "from_the_defect_Å": 1.6, "in_the_perfect_film": "O at 2.10, 2.10, 2.12, 2.16 and 2.26 Å; nearest metal Zn at 2.99 Å", "moved_from_there_Å": 0.73, "s_electrons_gained_in_r²SCAN": 0.16, "initial-state_shift_in_r²SCAN_eV": 0.06, "of_which_the_change_from_the_perfect_film_eV": 0.17, "shift_with_the_hole_eV": {"r²SCAN": -0.46, "LAK": -0.48, "HSE06": -0.5}}, {"line": "Zn 2p of atom 67", "is": "a metal with a share of the trapped electrons", "neighbours": "O at 1.97, 2.03 and 2.06 Å; nearest metal In at 2.64 Å", "from_the_defect_Å": 1.96, "in_the_perfect_film": "O at 1.94, 1.95, 2.03 and 2.06 Å; nearest metal In at 3.07 Å", "moved_from_there_Å": 0.24, "s_electrons_gained_in_r²SCAN": 0.07, "initial-state_shift_in_r²SCAN_eV": 0.61, "of_which_the_change_from_the_perfect_film_eV": 0.76, "shift_with_the_hole_eV": {"r²SCAN": 0.0, "LAK": -0.07, "HSE06": -0.03}}], "other_atoms_within_4_Å": {"columns": "the atom (and its neighbours), its distance from the defect in Å, its initial-state shift in r²SCAN, and the change in that from the perfect film, in eV", "rows": ["In 4 (4 O and 1 H, was 5 O) 1.90 0.08 -0.06", "Zn 60 (4 O) 2.49 -0.19 -0.31", "Zn 24 (3 O, was 4 O) 2.50 0.78 0.81", "O 92 (InZn3) 2.59 -0.43 -0.26", "O 128 (In2Zn2) 2.71 0.45 0.13", "O 136 (InZn3) 2.74 -0.01 0.01", "O 111 (In3Zn, was In3) 2.84 -0.25 -0.10", "O 140 (In2Zn2) 2.88 0.25 0.08", "O 103 (InZn3) 2.90 -0.39 -0.04", "Zn 71 (5 O, was 4 O) 2.99 -0.50 -0.51", "O 75 (InZn3) 3.06 0.01 -0.05", "In 2 (5 O) 3.09 -0.23 -0.16", "In 14 (6 O) 3.12 -0.36 -0.10", "O 123 (InZn3) 3.13 0.61 0.30", "O 143 (In3Zn) 3.18 -0.08 -0.07", "O 101 (In2Zn) 3.31 -0.37 -0.07", "O 115 (Zn4) 3.34 -0.29 -0.55", "O 138 (InZn3) 3.47 0.27 0.01", "O 81 (InZn3) 3.47 -0.39 -0.40", "Zn 56 (5 O) 3.59 -0.22 0.03", "O 141 (InZn3) 3.60 -0.35 -0.19", "O 150 (In2Zn2, was In2Zn) 3.63 -0.24 0.28", "Zn 55 (4 O) 3.66 0.01 0.02", "O 139 (In2Zn2) 3.70 -0.15 0.10", "O 93 (In3) 3.82 -0.33 0.15", "Zn 32 (4 O) 3.90 0.11 0.09", "O 148 (Zn4, was Zn3) 3.94 -0.12 0.27", "Zn 46 (4 O) 3.95 -0.27 -0.05", "In 18 (5 O) 3.96 -0.02 0.21", "O 74 (InZn3) 4.00 0.01 0.14"]}, "initial-state_shifts_in_r²SCAN_of_the_cell's_83_O": {"mean_change_from_the_perfect_film_of_the_20_within_4_Å_eV": -0.05, "greatest_eV": {"here": 0.64, "at_the_same_sites_in_the_perfect_film": 0.61}, "number_over_+0.8_eV": {"here": 0, "at_the_same_sites_in_the_perfect_film": 0}}, "rough_addition_to_the_shifts_beside_the_defect_if_it_were_alone,_with_no_background_or_free_carriers,_as_a_point_charge_in_the_film's_calculated_static_permittivity_eV": -0.19, "mean_seconds_for_one_hole_on_16_vCPUs,_with_the_last_two_starting_from_r²SCAN's_orbitals": {"the start in PBEsol": 187, "r²SCAN": 345, "LAK": 504, "HSE06": 2023}, "run_times": ["r²SCAN ground state, with core levels and field gradients, in VASP, 2 runs (156 atoms): 397 to 560 s each on 16 vCPUs (AMD EPYC).", "single points with a core hole in r²SCAN, then LAK, then HSE06, in VASP, 4 runs (156 atoms): 2,535 to 3,725 s each on 16 vCPUs (AMD EPYC, Intel Xeon).", "LAK ground state, with core levels and field gradients, in VASP (156 atoms): 596 s on 16 vCPUs (AMD EPYC).", "HSE06 ground state, with core levels and field gradients, in VASP (156 atoms): 3,046 s on 16 vCPUs (Intel Xeon)."]}